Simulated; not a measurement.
{"material": "Co(0001) on NaF(110) (rock salt structure)", "family": "metal films on oxides and halides", "design": {"metal": "Co(0001)", "substrate": "NaF(110)"}, "interface": "Co(0001) on NaF(110) (rock salt structure)", "metal_structure": "hcp", "model": "A clean film on a clean face, at 0 K. It is strained to a common cell with at least six of its atoms to a layer, and never to a smaller one or a multiple of that, even where the two lattices match, so it usually meets the face at many different sites. The work of adhesion is the work to part them, or twice the metal's surface energy if that is less. The contact angle follows from it by the Young–Dupré equation.", "method": "r²SCAN+rVV10 with PAW at 450 eV, in the DFT code. The learned potential PET-MAD searched for the face's reconstruction and the film's placing, and DFT relaxed the lowest that it found, with the ceramic's lower half held and the film's outer layers rigid. There is no dipole correction. Each material's crystal and surface energy, and an insulator's band edges, were calculated once beforehand, and aren't among this design's timed runs.", "check_against_measurements": {"summary": "The work of adhesion was compared with published wetting, mostly read at second hand (Harding 1970, Ogino 1973, Li 1992, Gladkikh 2015, and others). Nearly all is of liquid drops, whose works were divided by 0.78, the median ratio of the liquids' measured tensions to the calculated surface energies. On 46 pairs, changes were 0.73 J/m² off, against 0.84 for predicting none, but changes of substrate alone were no better than predicting none, and Fe, Co and Ni on silica came out about 1 J/m² too low. So the least change is supported only for a change of metal. A single contact angle, fitted to all pairs, does better, at 0.60. Pairs that reacted in the laboratory were left out, though some are allowed here, such as Ti on MgO. The angle was not scored, and the height and the barrier are unchecked. Three pairs that were found later, on Y₂O₃ and BaTiO₃, were missed by 0.4 to 0.6 J/m², and leave those figures nearly as they are. Only 16 of the listed crystals were compared, so the rest are unchecked, as are films of Sb, Bi and compounds.", "properties": {"work of adhesion": {"bar": "missed, with an error in a change of 0.73 J/m² where at most 0.45 was allowed, and 73% of signs right where 80% were needed", "least_change_taken_as_resolved": "0.8 J/m²"}}, "failed": {"a work of adhesion's change between two substrates": "an error in a change of 0.68 J/m², against a bar of 0.45 and 0.60 for predicting no change"}}, "warnings": ["The pair was screened for reactions by a potential with no spin, which can miss this metal's."], "work_of_adhesion_J_per_m2": 0.58, "work_to_part_J_per_m2": 0.58, "work_to_part_before_sides_relax_J_per_m2": 0.79, "work_to_part_by_PET_MAD_J_per_m2": 0.53, "given_back_as_sides_relax_J_per_m2": {"film": 0.16, "ceramic": 0.04}, "contact_angle_degrees": 141, "metal_surface_energy_J_per_m2": 2.55, "ceramic_surface_energy_mean_of_both_faces_J_per_m2": 0.83, "first_layer_above_highest_ceramic_atom_angstrom": 2.4, "first_layer_to_nearest_ceramic_atom": {"Co–F": {"least_angstrom": 2.21, "mean_angstrom": 2.94, "film_atoms": 17, "film_atoms_near_the_least": 4, "near_means_within_angstrom": 0.35}, "Co–Na": {"least_angstrom": 2.75, "mean_angstrom": 3.07, "film_atoms": 17, "film_atoms_near_the_least": 8, "near_means_within_angstrom": 0.35}}, "in_the_top_angstrom_of_a_cell_of_the_bare_face": "1 F and 1 Na", "area_angstrom2": 88.6, "film_principal_strains": [0.0131, -0.0216], "angle_as_laid_between_film_shortest_in_plane_bond_and_face_shortest_repeat_degrees": 19.5, "k_mesh": [4, 2, 1], "electron_barrier_with_HSE06_edges_eV": 3.44, "ceramic_HSE06_gap_on_its_mesh_eV": 8.73, "barrier_range_over_the_middle_atoms_eV": 0.2, "barrier_definition": "The bulk's HSE06 conduction edge, lined up on the electrostatic potential at the slab's middle atoms, less the slab's r²SCAN+rVV10 Fermi level. The range is the span of those atoms' line-ups. That span is between single sites of a thin, relaxed slab, and isn't the mean's error. In 173 test designs the innermost atoms alone moved the mean by at most about 0.25 eV.", "bulk_HSE06_and_r2SCAN_edges_seconds_on_16_CPUs": 4, "structure_relaxed_by_PET_MAD": {"cell_angstrom": [[6.464, 0.0, 0.0], [0.0, 13.712, 0.0], [0.0, 0.0, 27.384]], "elements": ["F", "F", "F", "F", "F", "F", "Na", "Na", "Na", "Na", "Na", "Na", "F", "F", "F", "F", "F", "F", "Na", "Na", "Na", "Na", "Na", "Na", "F", "F", "F", "F", "F", "F", "Na", "Na", "Na", "Na", "Na", "Na", "F", "F", "F", "F", "F", "F", "Na", "Na", "Na", "Na", "Na", "Na", "F", "F", "F", "F", "F", "F", "Na", "Na", "Na", "Na", "Na", "Na", "F", "F", "F", "F", "F", "F", "Na", "Na", "Na", "Na", "Na", "Na", "Co", "Co", "Co", "Co", "Co", "Co", "Co", "Co", "Co", "Co", "Co", "Co", "Co", "Co", "Co", "Co", "Co", "Co", "Co", "Co", "Co", "Co", "Co", "Co", "Co", "Co", "Co", "Co", "Co", "Co", "Co", "Co", "Co", "Co", "Co", "Co", "Co", "Co", "Co", "Co", "Co", "Co", "Co", "Co", "Co", "Co", "Co", "Co", "Co", "Co", "Co", "Co", "Co", "Co", "Co", "Co", "Co", "Co", "Co", "Co", "Co", "Co", "Co", "Co", "Co", "Co", "Co", "Co"], "positions_angstrom": [[6.463, 2.282, 5.5], [6.463, 6.853, 5.5], [6.463, 11.424, 5.5], [3.231, 2.282, 5.5], [3.231, 6.853, 5.5], [3.231, 11.424, 5.5], [0.001, 13.709, 5.534], [0.001, 4.568, 5.534], [0.001, 9.138, 5.534], [3.233, 13.709, 5.534], [3.233, 4.568, 5.534], [3.233, 9.138, 5.534], [1.616, 13.71, 7.065], [1.616, 4.569, 7.065], [1.616, 9.139, 7.065], [4.848, 13.71, 7.065], [4.848, 4.569, 7.065], [4.848, 9.139, 7.065], [1.616, 2.283, 7.053], [1.616, 6.854, 7.053], [1.616, 11.424, 7.053], [4.848, 2.283, 7.053], [4.848, 6.854, 7.053], [4.848, 11.424, 7.053], [0.0, 2.285, 8.72], [0.0, 6.856, 8.72], [0.0, 11.427, 8.72], [3.232, 2.285, 8.72], [3.232, 6.856, 8.72], [3.232, 11.427, 8.72], [0.0, 0.0, 8.72], [0.0, 4.571, 8.72], [0.0, 9.141, 8.72], [3.232, 0.0, 8.72], [3.232, 4.571, 8.72], [3.232, 9.141, 8.72], [1.646, -0.012, 10.395], [1.602, 4.575, 10.344], [1.622, 9.131, 10.432], [4.862, -0.004, 10.349], [4.818, 4.585, 10.394], [4.835, 9.155, 10.43], [1.621, 2.289, 10.287], [1.61, 6.852, 10.311], [1.628, 11.41, 10.304], [4.84, 2.282, 10.288], [4.833, 6.874, 10.304], [4.851, 11.432, 10.31], [6.462, 2.287, 11.928], [6.423, 6.857, 11.973], [6.501, 11.429, 11.971], [3.23, 2.283, 11.936], [3.223, 6.872, 12.005], [3.232, 11.415, 12.008], [6.508, 0.019, 11.956], [6.418, 4.554, 11.953], [6.455, 9.141, 12.048], [3.278, 0.012, 12.006], [3.182, 4.559, 12.0], [3.226, 9.142, 12.104], [1.752, 0.212, 13.816], [1.513, 4.633, 13.467], [1.485, 9.271, 13.808], [4.953, -0.062, 13.475], [4.683, 4.364, 13.802], [4.928, 9.02, 13.793], [1.605, 2.422, 13.457], [1.578, 6.85, 13.504], [1.622, 11.553, 13.518], [4.853, 2.154, 13.458], [4.833, 6.726, 13.514], [4.879, 11.429, 13.496], [7.156, 7.128, 16.118], [4.882, 6.355, 16.141], [9.071, 5.555, 16.067], [7.602, 9.526, 15.845], [5.23, 8.801, 15.837], [9.464, 7.912, 16.08], [7.909, 11.963, 16.142], [5.649, 11.206, 16.115], [9.831, 10.408, 16.077], [8.3, 14.348, 15.847], [5.988, 13.598, 16.008], [10.214, 12.777, 16.066], [8.704, 16.807, 16.091], [6.415, 16.033, 16.073], [4.113, 15.206, 16.088], [6.828, 18.439, 16.02], [4.525, 17.689, 15.844], [8.065, 8.269, 17.93], [5.763, 7.481, 17.931], [9.944, 6.635, 17.958], [8.435, 10.634, 17.929], [6.205, 9.811, 17.858], [10.387, 9.053, 17.921], [8.83, 13.11, 17.934], [6.524, 12.304, 17.959], [4.243, 11.476, 17.953], [9.182, 15.487, 17.911], [6.944, 14.682, 17.888], [4.662, 13.899, 17.95], [9.628, 17.914, 17.921], [7.308, 17.123, 17.948], [4.999, 16.338, 17.901], [7.685, 5.812, 17.951], [5.438, 18.692, 17.914], [7.175, 7.156, 19.88], [4.894, 6.35, 19.88], [9.076, 5.543, 19.88], [7.555, 9.576, 19.88], [5.274, 8.77, 19.88], [9.456, 7.963, 19.88], [7.936, 11.996, 19.88], [5.654, 11.19, 19.88], [9.837, 10.383, 19.88], [8.316, 14.416, 19.88], [6.034, 13.609, 19.88], [10.217, 12.803, 19.88], [8.696, 16.836, 19.88], [6.415, 16.029, 19.88], [4.133, 15.222, 19.88], [6.795, 18.449, 19.88], [4.514, 17.642, 19.88], [8.062, 8.232, 21.884], [5.781, 7.425, 21.884], [9.964, 6.619, 21.884], [8.443, 10.652, 21.884], [6.161, 9.845, 21.884], [10.344, 9.039, 21.884], [8.823, 13.072, 21.884], [6.542, 12.265, 21.884], [4.26, 11.458, 21.884], [9.203, 15.491, 21.884], [6.922, 14.685, 21.884], [4.64, 13.878, 21.884], [9.583, 17.911, 21.884], [7.302, 17.104, 21.884], [5.021, 16.298, 21.884], [7.682, 5.812, 21.884], [5.401, 18.718, 21.884]]}, "structure_relaxed_by_DFT": {"cell_angstrom": [[6.464, 0.0, 0.0], [0.0, 13.712, 0.0], [0.0, 0.0, 27.384]], "elements": ["F", "F", "F", "F", "F", "F", "Na", "Na", "Na", "Na", "Na", "Na", "F", "F", "F", "F", "F", "F", "Na", "Na", "Na", "Na", "Na", "Na", "F", "F", "F", "F", "F", "F", "Na", "Na", "Na", "Na", "Na", "Na", "F", "F", "F", "F", "F", "F", "Na", "Na", "Na", "Na", "Na", "Na", "F", "F", "F", "F", "F", "F", "Na", "Na", "Na", "Na", "Na", "Na", "F", "F", "F", "F", "F", "F", "Na", "Na", "Na", "Na", "Na", "Na", "Co", "Co", "Co", "Co", "Co", "Co", "Co", "Co", "Co", "Co", "Co", "Co", "Co", "Co", "Co", "Co", "Co", "Co", "Co", "Co", "Co", "Co", "Co", "Co", "Co", "Co", "Co", "Co", "Co", "Co", "Co", "Co", "Co", "Co", "Co", "Co", "Co", "Co", "Co", "Co", "Co", "Co", "Co", "Co", "Co", "Co", "Co", "Co", "Co", "Co", "Co", "Co", "Co", "Co", "Co", "Co", "Co", "Co", "Co", "Co", "Co", "Co", "Co", "Co", "Co", "Co", "Co", "Co"], "positions_angstrom": [[6.463, 2.282, 5.5], [6.463, 6.853, 5.5], [6.463, 11.424, 5.5], [3.231, 2.282, 5.5], [3.231, 6.853, 5.5], [3.231, 11.424, 5.5], [0.001, 13.709, 5.534], [0.001, 4.568, 5.534], [0.001, 9.138, 5.534], [3.233, 13.709, 5.534], [3.233, 4.568, 5.534], [3.233, 9.138, 5.534], [1.616, 13.71, 7.065], [1.616, 4.569, 7.065], [1.616, 9.139, 7.065], [4.848, 13.71, 7.065], [4.848, 4.569, 7.065], [4.848, 9.139, 7.065], [1.616, 2.283, 7.053], [1.616, 6.854, 7.053], [1.616, 11.424, 7.053], [4.848, 2.283, 7.053], [4.848, 6.854, 7.053], [4.848, 11.424, 7.053], [0.0, 2.285, 8.72], [0.0, 6.856, 8.72], [0.0, 11.427, 8.72], [3.232, 2.285, 8.72], [3.232, 6.856, 8.72], [3.232, 11.427, 8.72], [0.0, 0.0, 8.72], [0.0, 4.571, 8.72], [0.0, 9.141, 8.72], [3.232, 0.0, 8.72], [3.232, 4.571, 8.72], [3.232, 9.141, 8.72], [1.63, -0.01, 10.346], [1.602, 4.572, 10.324], [1.617, 9.133, 10.365], [4.857, 0.004, 10.323], [4.83, 4.587, 10.347], [4.838, 9.156, 10.366], [1.615, 2.289, 10.281], [1.608, 6.848, 10.302], [1.622, 11.415, 10.291], [4.845, 2.289, 10.281], [4.837, 6.874, 10.29], [4.85, 11.44, 10.3], [6.459, 2.292, 11.89], [6.43, 6.863, 11.92], [6.486, 11.432, 11.917], [3.228, 2.29, 11.885], [3.221, 6.876, 11.936], [3.232, 11.422, 11.938], [6.504, 0.018, 11.956], [6.411, 4.566, 11.964], [6.455, 9.147, 11.984], [3.25, 0.014, 11.962], [3.206, 4.57, 11.961], [3.221, 9.148, 12.027], [1.676, 0.166, 13.626], [1.561, 4.655, 13.439], [1.536, 9.235, 13.626], [4.899, -0.066, 13.443], [4.764, 4.423, 13.623], [4.89, 9.066, 13.632], [1.609, 2.426, 13.396], [1.58, 6.884, 13.444], [1.621, 11.533, 13.44], [4.844, 2.163, 13.398], [4.827, 6.763, 13.438], [4.871, 11.42, 13.438], [7.143, 7.162, 16.15], [4.914, 6.371, 16.156], [9.096, 5.543, 16.06], [7.612, 9.561, 15.81], [5.256, 8.802, 15.791], [9.467, 7.934, 16.106], [7.932, 11.972, 16.157], [5.692, 11.184, 16.137], [9.854, 10.392, 16.1], [8.323, 14.372, 15.796], [6.012, 13.62, 16.024], [10.225, 12.781, 16.077], [8.729, 16.814, 16.119], [6.424, 16.029, 16.118], [4.132, 15.227, 16.124], [6.843, 18.454, 16.034], [4.531, 17.675, 15.801], [8.105, 8.292, 17.985], [5.8, 7.46, 18.032], [9.978, 6.634, 18.045], [8.467, 10.656, 18.01], [6.218, 9.824, 17.925], [10.422, 9.052, 17.966], [8.86, 13.126, 17.974], [6.562, 12.295, 18.041], [4.28, 11.482, 18.043], [9.215, 15.499, 18.012], [6.975, 14.69, 17.951], [4.691, 13.894, 18.009], [9.649, 17.929, 17.969], [7.341, 17.138, 18.026], [5.04, 16.336, 18.006], [7.72, 5.829, 18.016], [5.439, 18.71, 17.96], [7.19, 7.147, 20.06], [4.909, 6.341, 20.06], [9.091, 5.534, 20.06], [7.57, 9.567, 20.06], [5.289, 8.76, 20.06], [9.471, 7.954, 20.06], [7.95, 11.987, 20.06], [5.669, 11.18, 20.06], [9.852, 10.374, 20.06], [8.331, 14.406, 20.06], [6.049, 13.6, 20.06], [10.232, 12.793, 20.06], [8.711, 16.826, 20.06], [6.43, 16.02, 20.06], [4.148, 15.213, 20.06], [6.81, 18.44, 20.06], [4.528, 17.633, 20.06], [8.077, 8.223, 22.064], [5.796, 7.416, 22.064], [9.978, 6.61, 22.064], [8.457, 10.642, 22.064], [6.176, 9.836, 22.064], [10.359, 9.029, 22.064], [8.838, 13.062, 22.064], [6.556, 12.256, 22.064], [4.275, 11.449, 22.064], [9.218, 15.482, 22.064], [6.936, 14.675, 22.064], [4.655, 13.869, 22.064], [9.598, 17.902, 22.064], [7.317, 17.095, 22.064], [5.035, 16.289, 22.064], [7.697, 5.803, 22.064], [5.416, 18.708, 22.064]]}, "run_times": ["search of a film's placings with PET-MAD (140 atoms): 122 s on 16 vCPUs (AMD EPYC).", "r²SCAN+rVV10 relaxation of a slab (140 atoms): 954 s on 60 vCPUs (Intel Xeon).", "r²SCAN+rVV10 relaxation of a slab, 4 runs (68 to 72 atoms): 36 to 1,356 s each on 16 vCPUs (AMD EPYC, Intel Xeon).", "r²SCAN+rVV10 levels of a slab (140 atoms): 265 s on 60 vCPUs (Intel Xeon)."]}